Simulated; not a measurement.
{"formula": "Rb3AgNi2F9", "space_group": "C2/m", "property": "effective masses", "method": {"name": "r²SCAN+U without spin–orbit coupling or phonons, as the bare bands' conductivity masses, averaged over each edge's carriers at 300 K", "program": "The DFT code and BoltzTraP2 26.3.1", "known_error": "We have no test on magnets, whose masses depend strongly on the functional and the U."}, "notes": ["A carrier's mass is the harmonic mean over directions.", "The distance to the next band is the least at one k-point, among the states within 0.1 eV of the edge.", "The moments are held in their order, which a real crystal may have lost at 300 K. Another order, even of nearly the same energy, can halve or double a heavy mass.", "These masses can depend strongly on the U, and with the same U two codes differed by a quarter in one of our tests. Real carriers in such a crystal may hop as small polarons, which are left out.", "The remaining notes are on the crystal's structure and ground state.", "r²SCAN+U can choose the wrong magnetic order, or give one to a crystal that really has none."], "caution": "Some of these results are doubtful; see the notes after them.", "structure": {"cell": {"a": 10.329, "b": 5.814, "c": 7.26, "beta": 92.51}, "sites": [["Rb", "2a", 0, 0, 0], ["Rb", "4i", 0.3293, 0, 0.6663], ["Ag", "2c", 0, 0, 0.5], ["Ni", "4i", 0.3367, 0, 0.1552], ["F", "2b", 0, 0.5, 0], ["F", "4e", 0.25, 0.25, 0], ["F", "4i", 0.1894, 0, 0.3143], ["F", "8j", 0.0793, 0.259, 0.6806]], "relaxed_in": "r²SCAN+U (U = 2.4 eV on Ni)", "starting_structure": "a calculated one from the Alexandria database"}, "values": {"electron_mass_mₑ": 1.6, "electron_masses_by_direction_mₑ": {"along b": 0.96, "normal to the ab plane": 1.5, "along a": 8.3}, "electron_density_of_states_mass_mₑ": 1.7, "effective_density_of_conduction_states_at_300_K_per_cm3": 5.6e+19, "distance_to_the_next_conduction_band_of_its_spin_eV": 3.71, "hole_mass_mₑ": 2.2, "hole_masses_by_direction_mₑ": {"at 3° from [10−1]": 0.92, "at 23° from [101]": 5.8, "along b": 8.4}, "hole_density_of_states_mass_mₑ": 4.9, "effective_density_of_valence_states_at_300_K_per_cm3": 2.7e+20, "distance_to_the_next_valence_band_of_its_spin_eV": 0.12}, "ground_state": {"method": "r²SCAN+U", "program": "dft", "energy_above_hull_meV_per_atom": 8, "magnetic_order": "antiferromagnetic"}, "notes_on_the_results": {"notes": ["HSE06 puts a band edge in another valley, so the masses may differ from these.", "The gap of these bands, 0.62 eV, is well under HSE06's, 1.95, but HSE06 can overstate the gaps of such compounds, so either may be the nearer.", "The magnetic cell is twice as large as the crystal's primitive cell. That folds the bands, so the next band can be the same one, brought from another wavevector.", "The remaining notes are on the crystal's structure and ground state.", "The crystal's relaxation began in space group P-3m1 with 15 atoms in the primitive cell, and didn't keep that symmetry.", "The pattern of the opposed spins is in doubt, since the order that was lowest in rougher runs seems to lack a change of structure by which the ground state gained.", "Against the structure on which the magnetic orders were first compared, the lowest one's relaxation strains the crystal by up to 3.1% and shifts atoms by up to 0.13 Å.", "The crystal has moments on Ag, which has no U, and in our tests on such compounds the gap in r²SCAN+U was typically a third of HSE06's."]}, "run_times": {"this_property": ["r²SCAN+U single point with band energies, 8 runs (30 atoms, 288 k-points, spin-polarised): from 27 s (bands at 1 k-point) to 6.3 min (bands at 267 k-points) on 16 vCPUs, summing to 22 min.", "BoltzTraP2, band interpolation and Boltzmann transport (30 atoms, 6 bands, 543 irreducible k-points): 6 s on 4 vCPUs (Intel Xeon).", "Together these used 5.9 vCPU-hours."]}}